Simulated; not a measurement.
{"guest": "Cu", "face": "hexagonal MoSi₂(10-11)", "about": "Cu in place of Mo, from the face inwards. That bears on whether it gathers at the face of a growing film of MoSi2, or is buried in it. The face was cut from the crystal with a = 4.61, c = 6.60 Å, with Si outermost.", "method": "Plane-wave PAW DFT in VASP 6.6.1, with its usual datasets at 450 eV. rev-vdW-DF2 made the structures, from the proposals of the learned potential PET-MAD. RPBE, BEEF-vdW and r²SCAN+rVV10 are single points on those, with all lengths scaled to each one's own lattice. The face is an ideal one, in a small cell with no other defect, and energies are electronic unless they say otherwise. The slab is Mo18Si40, 10.2 Å thick with its lowest 18 atoms held, in a cell of 0.71 nm² by 23.8 Å. Its k-mesh is 3×3 for structures and 4×4 shifted for energies, which are extrapolated from a Gaussian smearing of 0.2 eV, and have a dipole correction. The slab's runs have no spin, and each state was tested for a magnet from one start in rev-vdW-DF2. Against rev-vdW-DF2's, lengths are +0.5% in RPBE, +0.0% in BEEF-vdW, -0.5% in r²SCAN+rVV10. The guest is counted from solid Cu, and the atom that it replaces from solid Mo, which needn't be in equilibrium with this compound.", "search": "One Mo atom was replaced in each of 4 of its planes. At each site, PET-MAD relaxed 32 starts up to 1.5 Å off the site, and DFT the lowest one or two that stayed within 2.4 Å of it and left the other atoms on theirs. Any structure in which whole planes of the film had slid was set aside, even if lower, since these values are for the unfaulted film. The guest may be lower between the atoms, on top of the face, or where a neighbour has filled the site, none of which is sought here, and nor is any barrier.", "known_errors": ["Our check against measurements, mostly quoted ones, had only lone atoms in pure metals, with no halogen and only two on a lattice site. It added the interstitials' zero-point energies. For the deepest H's energy against the enthalpy of solution in the bulk, in 14 cases (H), rev-vdW-DF2 was off by a mean 0.11 eV (24% of their mean size), and by 21% in the changes between them, which met our mark. The first figure is 42% in RPBE, 52% in BEEF-vdW and 23% in r²SCAN+rVV10. For the face's state against the deepest, beside the enthalpy of segregation, in 15 cases (C, S, Si and H), rev-vdW-DF2 was off by a mean 0.29 eV (23% of their mean size), and by 56% in the changes between them, which missed our mark. The first figure is 25% in RPBE, 25% in BEEF-vdW and 30% in r²SCAN+rVV10. Those on a lattice site were off by 0.70 eV (50%) and 0.75 eV (79%), against measurements that we had marked beforehand as weak.", "In random samples, the differences between a case's states and tops moved by a mean 0.01 eV (1% of their mean size) and at most 0.10 eV, in 174 cases, with two more k-points each way in rev-vdW-DF2. Lone atoms' formation energies then moved by a mean 0.01 eV (1% of their mean size) and at most 0.14 eV, in 171 cases. The Bader charges' grid wasn't tested.", "Our DFT code, a second code with its own datasets, differed on the energies between states and tops by a mean 0.02 eV (1% of their mean size) and at most 0.14 eV, in 122 cases, and in r²SCAN+rVV10 by a mean 0.02 eV (1% of their mean size) and at most 0.15 eV, in 122 cases. It didn't repeat the formation energies.", "On lattice sites, a larger slab moved those differences in rev-vdW-DF2 by a mean 0.11 eV (13% of their mean size) and at most 0.53 eV, in 18 cases, and the formation energies by a mean 0.09 eV (5% of their mean size) and at most 0.59 eV, in 20 cases.", "Between the atoms, a larger slab moved those differences in rev-vdW-DF2 by a mean 0.08 eV (4% of their mean size) and at most 0.37 eV, in 9 cases, and the formation energies by a mean 0.05 eV (4% of their mean size) and at most 0.20 eV, in 9 cases.", "With three times the starts, on the same potential, 1 of 119 states and 1 of 15 tops were new or over 0.05 eV lower."], "sites": [{"site_under_the_outermost_atoms_Å": 1.2, "the_guest_lies": "in the site", "formation_energy_eV": {"rev-vdW-DF2": 1.92, "RPBE": 1.93, "BEEF-vdW": 1.97, "r²SCAN+rVV10": 2.11, "range": "0.19 eV, 10% of their mean size", "signs": "agree"}, "energy_over_that_at_4.6_Å_eV": {"rev-vdW-DF2": -0.81, "RPBE": -0.77, "BEEF-vdW": -0.86, "r²SCAN+rVV10": -0.88, "range": "0.11 eV, 13% of their mean size", "signs": "agree"}, "in_rev-vdW-DF2": {"move_off_the_site_Å": 0.2, "height_over_the_clean_face's_outermost_atoms_Å": -1.31, "nearest_neighbours_Å": {"Si": [2.47, 2.52, 2.52, 2.53, 2.61, 2.63, 2.63]}, "bader_charge_e": -0.1, "largest_move_of_a_film_atom_Å": 0.72, "it_and_its_neighbours_Å": "Cu 0.00 0.00 -1.31; Si -1.21 -0.44 -3.42; Si -0.03 2.32 -2.29; Si 1.74 1.65 -0.53; Si 1.35 0.35 -3.42; Si -1.27 1.84 0.02; Si -2.50 -0.77 -1.08; Si 1.27 -2.13 -2.20"}}, {"site_under_the_outermost_atoms_Å": 1.7, "the_guest_lies": "in the site", "formation_energy_eV": {"rev-vdW-DF2": 1.9, "RPBE": 1.94, "BEEF-vdW": 2.02, "r²SCAN+rVV10": 2.13, "range": "0.23 eV, 12% of their mean size", "signs": "agree"}, "energy_over_that_at_4.6_Å_eV": {"rev-vdW-DF2": -0.83, "RPBE": -0.77, "BEEF-vdW": -0.82, "r²SCAN+rVV10": -0.86, "range": "0.09 eV, 11% of their mean size", "signs": "agree"}, "in_rev-vdW-DF2": {"move_off_the_site_Å": 0.23, "height_over_the_clean_face's_outermost_atoms_Å": -1.89, "nearest_neighbours_Å": {"Si": [2.48, 2.48, 2.56, 2.57, 2.59, 2.66, 2.74, 2.78], "Mo": [3.01]}, "bader_charge_e": -0.06, "largest_move_of_a_film_atom_Å": 0.3, "it_and_its_neighbours_Å": "Cu 0.00 0.00 -1.89; Si -1.87 0.64 -3.39; Si 1.23 -2.01 -2.68; Si -1.84 -1.75 -2.17; Si -0.01 2.41 -2.79; Si 1.36 0.37 -4.07; Si -1.27 1.90 -0.53; Si 1.24 1.43 0.08; Si 2.52 -0.43 -0.79; Mo -0.48 -1.35 -4.54"}}, {"site_under_the_outermost_atoms_Å": 2.4, "the_guest_lies": "in the site", "formation_energy_eV": {"rev-vdW-DF2": 2.08, "RPBE": 2.07, "BEEF-vdW": 2.2, "r²SCAN+rVV10": 2.26, "range": "0.19 eV, 9% of their mean size", "signs": "agree"}, "energy_over_that_at_4.6_Å_eV": {"rev-vdW-DF2": -0.66, "RPBE": -0.63, "BEEF-vdW": -0.64, "r²SCAN+rVV10": -0.73, "range": "0.10 eV, 15% of their mean size", "signs": "agree"}, "in_rev-vdW-DF2": {"move_off_the_site_Å": 0.22, "height_over_the_clean_face's_outermost_atoms_Å": -2.48, "nearest_neighbours_Å": {"Si": [2.51, 2.51, 2.53, 2.56, 2.57, 2.61, 2.61, 2.64, 3.03], "Mo": [2.98]}, "bader_charge_e": -0.08, "largest_move_of_a_film_atom_Å": 0.37, "it_and_its_neighbours_Å": "Cu 0.00 0.00 -2.48; Si 1.24 0.34 -4.63; Si 2.39 0.72 -2.21; Si -1.31 -1.59 -3.95; Si 1.01 0.27 -0.14; Si 1.21 -2.07 -3.42; Si -1.33 -0.27 -0.25; Si -0.13 2.44 -3.40; Si -2.58 0.44 -2.80; Mo -1.25 0.82 -5.06; Si -0.09 -2.58 -0.88"}}, {"site_under_the_outermost_atoms_Å": 4.6, "the_guest_lies": "in the site", "formation_energy_eV": {"rev-vdW-DF2": 2.73, "RPBE": 2.71, "BEEF-vdW": 2.84, "r²SCAN+rVV10": 2.99, "range": "0.28 eV, 10% of their mean size", "signs": "agree"}, "in_rev-vdW-DF2": {"move_off_the_site_Å": 0.15, "height_over_the_clean_face's_outermost_atoms_Å": -4.65, "nearest_neighbours_Å": {"Si": [2.53, 2.57, 2.6, 2.61, 2.63, 2.64, 2.64, 2.72, 2.93, 2.97], "Mo": [3.04, 3.07]}, "bader_charge_e": 0.01, "largest_move_of_a_film_atom_Å": 0.14, "it_and_its_neighbours_Å": "Cu 0.00 0.00 -4.65; Si -1.21 -0.23 -6.87; Si 1.69 1.80 -3.95; Si -2.53 -0.60 -4.57; Si 1.32 -1.97 -5.73; Si 1.76 -0.50 -2.76; Si 1.30 0.54 -6.89; Si -0.13 -2.30 -3.36; Si -0.06 2.50 -5.72; Si -1.45 2.18 -3.33; Si -1.45 -0.28 -2.07; Mo -1.18 -2.61 -5.67; Mo 3.02 -0.17 -5.12"}}], "run_times": ["rev-vdW-DF2 single points on a crystal at several volumes in VASP, 3 runs (1 to 9 atoms): 353 to 502 s each on 16 vCPUs (AMD EPYC, Intel Xeon).", "RPBE single points on a crystal at several volumes in VASP, 3 runs (1 to 9 atoms): 24 to 166 s each on 16 vCPUs (AMD EPYC, Intel Xeon).", "BEEF-vdW single points on a crystal at several volumes in VASP, 3 runs (1 to 9 atoms): 333 to 733 s each on 16 vCPUs (AMD EPYC).", "r²SCAN+rVV10 single points on a crystal at several volumes in VASP, 3 runs (1 to 9 atoms): 81 to 584 s each on 16 vCPUs (AMD EPYC).", "a search with the learned potential PET-MAD, 5 runs (58 atoms): 37 to 97 s each on 16 vCPUs (AMD EPYC, Intel Xeon).", "rev-vdW-DF2 relaxation of a slab in VASP, with the learned potential PET-MAD choosing the steps, 7 runs (58 atoms): 481 to 1,036 s each on 16 vCPUs (AMD EPYC, Intel Xeon).", "rev-vdW-DF2 single point on a slab in VASP, with Bader's charges by critic2, 5 runs (58 atoms): 386 to 509 s each on 16 vCPUs (AMD EPYC, Intel Xeon).", "RPBE, BEEF-vdW and r²SCAN+rVV10 single points on a slab in VASP, 5 runs (58 atoms): 1,697 to 2,814 s each on 16 vCPUs (AMD EPYC, Intel Xeon).", "rev-vdW-DF2 test for spin in VASP, 5 runs (58 atoms): 1,044 to 1,615 s each on 16 vCPUs (AMD EPYC, Intel Xeon)."]}